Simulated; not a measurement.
{"property": "migration barrier, by several methods", "host": "ZrO2", "host_structure": "monoclinic", "defect": "interstitial Cu", "charge": 1, "unpaired_electrons": 0, "definition": "The highest point of the lowest path that was found on which the guest can travel without end in at least one direction, counted from the defect's lowest form (a form is a relaxed local minimum), at a fixed charge and spin. As for diffusion in equilibrium, the path needn't pass through that form, though a guest that starts there has to get out of it first. The guest may take a host atom's site while that atom stays beside it (within 3.3 Å for the lowest form, unless the path has a lower one, and about 4.7 Å on the way, or 0.3 Å more in the larger cell). It leaves out the energy to form the defect, and any trapping at others. That path is r²SCAN's, for travel within the (1 0 0) plane. A rough first look in r²SCAN tried the charges +2, +1 and 0. This one was taken as the lowest of those over part of the gap. It needn't be the stable one at a given Fermi level.", "in_every_method": "The structures are r²SCAN's, in fixed supercells on the host's r²SCAN lattice, and the other methods' values are at those. A method shares the doubts of those that it builds on. There is no zero-point, thermal or spin–orbit term, and the two functionals have no added dispersion term. The values are for supercells with no spin polarisation, and a state with opposite moments on two parts of the defect can be lower. A charged cell has a uniform background, and no correction, which would nearly cancel in a barrier.", "check_against_measurements": "The only measured barriers of interstitials in oxides were of H, Li and He in TiO₂, SnO₂ and In₂O₃. The methods agreed far better with each other than with those. The search can miss a lower form or path, which no later method would mend, and a measured barrier can include trapping or be along a harder direction.", "methods": [{"method": "r²SCAN", "program": "dft", "how": "Plane-wave PAW DFT, on the host's r²SCAN lattice, with the supercell fixed and all atoms free. Forms were relaxed from many starts and joined by climbing-image elastic bands, in r²SCAN at 420 eV, in 96 sites with one mean-value k-point. The search then went on from its low forms and hops in 240 sites with the Γ point. In all it took 115 relaxations and 64 bands in r²SCAN. r²SCAN's barrier is from single points on the deciding structures, at 520 eV with one mean-value k-point. Those runs were made earlier, and aren't among the times below.", "known_error": "It missed 5 measured barriers in oxides by 0.42 eV on average (at worst 1.16 too low).", "barrier_eV": 1.72}, {"method": "HSE06", "program": "dft", "how": "r²SCAN's value, plus the change from r²SCAN to HSE06 in self-consistent single points, in 96 sites at 520 eV with one mean-value k-point.", "known_error": "It missed 5 measured barriers in oxides by 0.44 eV on average (at worst 1.17 too low).", "barrier_eV": 1.68}, {"method": "RPA+ on r²SCAN's orbitals", "program": "dft", "how": "r²SCAN's value, plus the change from r²SCAN to exact exchange with random-phase correlation and a local short-range correction, evaluated once on r²SCAN's orbitals. That is for the whole cell of 96 sites at 500 eV, without the cores' correlation, at the one k-point (½, ½, 0).", "known_error": "It missed 5 measured barriers in oxides by 0.47 eV on average (at worst 1.16 too low). Another k-point moved its change by up to 0.24 eV in a test with a small gap, and by 0.03 or less in four others.", "barrier_eV": 1.87, "each_run_with_its_scf": ["30.1 minutes on 32 vCPUs, with 25 GiB", "30.5 minutes on 32 vCPUs, with 25 GiB"]}, {"method": "RPA+ on HSE06's orbitals", "program": "dft", "how": "HSE06's value, plus the change from HSE06 to exact exchange with random-phase correlation and a local short-range correction, evaluated once on HSE06's orbitals. That is for the whole cell of 96 sites at 500 eV, without the cores' correlation, at the one k-point (½, ½, 0).", "known_error": "It missed 5 measured barriers in oxides by 0.47 eV on average (at worst 1.16 too low). Other k-points moved its change by up to 0.05 eV in five hops in Si and Ge.", "barrier_eV": 1.86, "each_run_with_its_scf": ["40.1 minutes on 32 vCPUs, with 38 GiB", "36.2 minutes on 32 vCPUs, with 38 GiB"]}, {"method": "CCSD(T) embedded in RPA+", "program": "dft", "how": "The value in RPA+ on HSE06's orbitals, plus the change when coupled cluster with singles, doubles and perturbative triples replaces it for 58 electrons on and around 1 Cu and 5 O, in the same cell and at the same k-point. It keeps about 8 to 11 virtual natural orbitals for each occupied one, with an MP2 correction for more. The rest of the crystal stays in RPA+.", "known_error": "It missed 5 measured barriers in oxides by 0.46 eV on average (at worst 1.13 too low). A larger region or more virtual orbitals moved it by up to 0.03 eV in five simple closed-shell hops.", "barrier_eV": 1.79, "each_run_with_its_scf_and_rpa": ["78.5 minutes on 32 vCPUs, with 38 GiB", "80.3 minutes on 32 vCPUs, with 38 GiB"]}], "warnings_in_those_runs": {"correlation_precision": "With these settings, the correlated method runs partly below double precision."}, "structures": {"about": "r²SCAN's places in the smaller cell, in Å, of the atoms near the change, at the minimum and then at the saddle, where like atoms are paired by nearness. The saddle needn't lie beside the minimum, so the arrows needn't show a single hop, and an atom's periodic image may be nearer to the guest than the place that is shown. A star marks CCSD(T)'s region.", "unit_cell_ang": [[5.154, 0.0, 0.0], [0.0, 5.226, 0.0], [-0.872, 0.0, 5.259]], "supercell_ang": [[-1.744, 0.0, 10.518], [9.436, 0.0, 5.259], [-0.872, 10.451, 5.259]], "atoms": ["Cu* 0.00 0.00 0.00 → -0.10 1.14 1.20", "O* -1.54 0.87 0.81 → -1.84 0.71 0.89", "O* 0.78 0.51 2.49 → 0.91 0.42 2.55", "O* 0.78 -1.30 -1.13 → 0.67 -1.18 -1.07", "O* 1.31 1.46 -0.19 → 1.28 1.47 -0.19", "O* 0.25 3.14 1.49 → 0.32 3.13 1.47", "O -1.14 1.02 -1.81 → -1.17 1.04 -1.80", "Zr -0.51 2.60 -0.44 → -0.47 2.67 -0.63", "Zr -0.99 -0.63 2.35 → -1.01 -0.79 2.36", "Zr 1.99 2.04 1.81 → 2.16 2.10 1.82", "O 0.22 -2.11 1.54 → 0.24 -2.15 1.54", "Zr 2.56 -0.14 -0.88 → 2.43 -0.14 -0.84", "O -2.14 -1.66 0.63 → -2.09 -1.73 0.60", "Zr -0.54 -2.79 -0.38 → -0.50 -2.75 -0.41", "Zr -2.76 -0.16 -0.83 → -2.76 -0.17 -0.83", "O -2.04 0.97 3.46 → -2.03 0.94 3.49", "O -1.61 -1.70 -2.02 → -1.65 -1.69 -2.03", "Zr -0.05 -0.58 -3.07 → -0.07 -0.57 -3.02", "O -2.08 3.61 0.58 → -2.02 3.56 0.51", "O 1.69 0.50 -2.75 → 1.68 0.50 -2.76", "Zr -3.18 2.03 1.80 → -3.22 2.01 1.81"]}, "run_times": ["r²SCAN single point, in the DFT code, 2 runs (97 atoms): 14 to 16 s each on 16 vCPUs (AMD EPYC).", "HSE06 single point, in the DFT code, 2 runs (97 atoms): 51 to 65 s each on 16 vCPUs (AMD EPYC).", "RPA+ single point on r²SCAN's orbitals, in the DFT code, 2 runs (97 atoms): 1,811 to 1,832 s each on 32 vCPUs (AMD EPYC).", "RPA+ single point on HSE06's orbitals, in the DFT code, 2 runs (97 atoms): 2,173 to 2,410 s each on 32 vCPUs (AMD EPYC).", "CCSD(T) within RPA+ single point on HSE06's orbitals, in the DFT code, 2 runs (97 atoms): 4,709 to 4,819 s each on 32 vCPUs (AMD EPYC)."]}